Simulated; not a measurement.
{"defect": "N in place of O", "place": "9.3 Å from the electrode's outer plane at interface 1, in the amorphous HfO₂", "stack": "amorphous HfO₂ between Ru(0001) electrodes", "series": ["N in place of O, in a stack of amorphous HfO₂ between Ru(0001) electrodes, by its depth", "Impurities in place of O in the middle of the oxide, in a stack of amorphous HfO₂ between Ru(0001) electrodes, by the element", "N in place of O in the middle of the oxide, for amorphous HfO₂ between electrodes, by the electrode"], "model": "The clean cell has 204 atoms and an area of 95 Å², with sides of 9.8 and 9.8 Å. It repeats the electrode and the oxide with no vacuum, so it's a shorted capacitor with two interfaces, whose outer planes of metal are 19.0 Å apart. The electrode is 5 atomic planes of hcp Ru(0001). It has r²SCAN's lattice. The oxide has its exact formula, with no further oxygen for the electrode. So thin a glass lies partly in layers along the electrodes. The learned potential PET-MAD melted the oxide and cooled it over 19 ps to its bulk's density, with springs that kept the electrode whole and the layers from mixing. r²SCAN took the lowest of 2 such stacks, tried 14 local disturbances on it (none of the last round lowered it by over 0.06 eV), and relaxed its atoms and period. It is one model, and a real interface has many structures. A barrier comes from a straight line through the oxide's inner potentials, extended towards the metal, though in a glass they can bend. ", "method": "Plane-wave PAW DFT, with waves that fade out about a cutoff of 510 eV and end at 561, a shifted 2×2×1 k-mesh and 0.2 eV of Gaussian smearing, extrapolated to none. The meta-GGA r²SCAN and the screened hybrid HSE06 each relaxed all the atoms, and the meta-GGA LAK is a single point on r²SCAN's structures. Each functional's last run had a search for lower electronic states, and a free spin unless a note says otherwise. A hybrid gives the oxide the widest gap of these, and is the least suited to the metal. The learned potential PET-MAD relaxed 13 starts at this site. r²SCAN relaxed 3 of the resulting forms, and then the lowest with its ions moved as for a higher and a lower charge. HSE06 began from r²SCAN's lowest, from any near rival of another charge, and with those moves if a level lay near the Fermi level. Before r²SCAN's lowest form was chosen, another learned potential relaxed 64 distortions of the best so far, and r²SCAN relaxed 2 of the new forms that it gave. The lattice is the clean stack's. Every formation energy includes r²SCAN's step to a 4×4×1 mesh, which is −0.03 eV. The oxide's band edges are its bulk's in the same functional, lined up by the potential at its inner atoms. A glass's lie in the tails of its bands. The cell is neutral, so any charge on the defect comes from the electrodes, whose Fermi level sets it. Every value is for this cell's 10.5 × 10¹³ defects per cm², with no correction to a lone defect. Inside the oxide that density favours smaller charges, lowers a positive defect's levels and raises a negative one's. No value has vibrations or temperature.", "known_errors": "Against 10 measured barriers for electrons, in stacks with stoichiometric interfaces, HSE06 was 1.34 eV off on average (42% of their size), mostly too low. That failed our check, as it did no better between like cases than predicting no change. Against 8 measured barriers for electrons, in stacks with oxidised interfaces, HSE06 was 0.80 eV off on average (25% of their size), mostly too low. That failed our check, as it did no better between like cases than predicting no change. A defect's shift of the barrier had the measured sign in 9 of 9 cases in HSE06, as a median over sites, though 7 of those medians were under 0.1 eV. No formation energy or size of a shift was checked. Where this model's barriers differ from a real gate's, a defect inside the oxide can take another charge there, and its energy differs by about its charge times that. In r²SCAN, doubling the cell's area (at one k-point) lowered the formation energies of charged defects inside the oxide by 0.07 to 0.21 eV in HfO₂ (four cases, averaging 3.5% of their mean size) and by 0.4 to 0.5 eV in SiO₂ (three, 23%). It moved two in amorphous Al₂O₃ by −0.1 and +0.7 eV, the second of which had rebuilt the small cell's glass, and two at an interface by up to 0.06 eV. A harder search, from other random starts, agreed within 0.02 eV in 22 of 23 sampled cases, and lowered one O vacancy in a glass by 1.4 eV (23%). Both used only PET-MAD. Further starts from another learned potential lowered 5 of 50 cases by over 0.1 eV, by a median of 0.4 eV (19%) and up to 4.8, and the method says whether this case had those. No search annealed, so a lower form can still be missed, above all in a glass.", "notes": ["In HSE06 and r²SCAN the bonding also changed over 5 Å from the defect (Ru64–O114), which is particular to this model, and the bands' shifts include that dipole.", "With a free spin HSE06 makes a false magnet of this electrode (0.26 μB on its average atom), which its values here include.", "In HSE06 and LAK the spins of far atoms differ from the clean stack's, which adds noise to that energy."], "conventions": "A formation energy exchanges atoms with N₂ molecules and O₂ molecules. Edges and peaks count from the Fermi level, and the near atoms' places from the defect, with z rising through the oxide from interface 1 to 2. The barrier runs from the Fermi level to the oxide's conduction edge, and HSE06's is for its own relaxed stack. The bands' shift fades towards a far electrode because the two are shorted. A peak is one in the density of Kohn–Sham states on the oxide's atoms near the defect, between −5 and +2.8 eV, and isn't a charge transition level. An orbital of both spins that lay wholly on those atoms would count as two states. The defect's charge state counts from the clean site, and is inferred from the count of electrons, the spin and the electrode's gain of Bader electrons, where those agree. Other charge states are given if they were found within 0.7 eV in r²SCAN, or 0.35 in HSE06. The electrode's gain is a tenth to four fifths of the charge, since the oxide's polarisation offsets part of it, and its outer layer can take part.", "the_site_in_the_clean_stack_in_r²SCAN": [{"atom": "O199", "bonds_angstrom": ["Hf 1.98", "Hf 2.12", "Hf 2.51"], "bader_charge": -1.33}], "formation_energy_eV": {"HSE06": 4.14, "LAK": 4.33, "r²SCAN": 4.18}, "inferred_charge_state": {"HSE06": "−1", "LAK": "−1", "r²SCAN": "−1"}, "electron_barrier_of_the_clean_interface_eV": {"HSE06": 2.27, "LAK": 1.93, "r²SCAN": 1.87}, "agreement_of_the_functionals": {"formation_energy": "the same sign in all, with a spread of 0.19 eV, or 5% of its mean size"}, "relaxed_structure": {"HSE06": {"bonds_angstrom": {"N205": {"Hf138": 1.96, "Hf83": 2.06, "Hf164": 2.1}}, "new_bonds_between_host_atoms_angstrom": {"Ru64–O114": 2.25}, "broken_bonds_angstrom": {"O112–Hf138": 2.85, "Hf138–O170": 2.97}, "largest_move_of_a_host_atom_angstrom": {"within 5 Å": 0.48, "beyond": 0.42}, "near_atoms_angstrom": {"N205": [0.0, 0.0, 0.0], "Hf138": [1.73, 0.49, -0.78], "Hf83": [0.64, -1.39, 1.38], "Hf164": [-1.98, 0.28, 0.65], "O109": [-1.12, -0.59, 2.38], "O145": [2.49, -1.18, 0.2], "O128": [-1.5, 2.32, 0.46], "O123": [-2.31, -1.72, 0.1], "O106": [2.25, 1.67, 0.79], "O171": [0.59, -2.96, 0.02], "O113": [1.51, -0.28, -2.64], "O76": [1.05, 2.21, -1.86], "O81": [-2.67, 0.25, -1.58], "O172": [1.99, -0.34, 2.55], "Hf193": [-0.71, 3.01, -1.23], "O188": [0.17, 2.15, 2.69], "O133": [-1.04, -2.25, -2.46]}}, "r²SCAN": {"bonds_angstrom": {"N205": {"Hf138": 1.97, "Hf83": 2.06, "Hf164": 2.11}}, "new_bonds_between_host_atoms_angstrom": {"Ru64–O114": 2.36}, "broken_bonds_angstrom": {"Hf138–O170": 2.9}, "largest_move_of_a_host_atom_angstrom": {"within 5 Å": 0.49, "beyond": 0.33}}}, "other_minima_without_the_electronic_search": {"r²SCAN": [{"eV_higher": 0.42, "bonded_to": "four Hf"}, {"eV_higher": 1.51, "bonded_to": "two Hf and one O"}]}, "electrons": {"HSE06": {"oxide_edges_nearest_the_defect_in_the_clean_stack_eV": {"valence": -3.12, "conduction": 2.44}, "those_edges_as_the_layer_of_defects_shifts_them_eV": {"valence": -2.92, "conduction": 2.63}, "peaks_that_it_adds_in_that_gap": [{"eV": -2.6, "state": "filled", "states_on_the_near_atoms": 1.4, "mostly_on": ["N205"]}, {"eV": -2.05, "state": "filled", "states_on_the_near_atoms": 1.9, "mostly_on": ["N205"]}], "bader_electrons_gained_by_the_electrode": -0.42, "bader_charges": {"N205": -1.7, "Hf138": 2.62, "Hf83": 2.64, "Hf164": 2.69}, "their_changes_from_the_clean_stack": {"Hf138": -0.15, "Hf83": -0.06, "Hf164": -0.03}, "spin_on_the_near_atoms_muB": 0.0, "shift_of_the_oxide's_bands_eV_by_distance_from_that_interface": {"4 Å": 0.08, "6 Å": 0.18, "10 Å": 0.22, "13 Å": 0.17, "15 Å": 0.07}}, "LAK": {"oxide_edges_nearest_the_defect_in_the_clean_stack_eV": {"valence": -2.5, "conduction": 2.08}, "those_edges_as_the_layer_of_defects_shifts_them_eV": {"valence": -2.28, "conduction": 2.3}, "peaks_that_it_adds_in_that_gap": [{"eV": -2.06, "state": "filled", "states_on_the_near_atoms": 1.0, "mostly_on": ["N205"]}, {"eV": -1.53, "state": "filled", "states_on_the_near_atoms": 1.9, "mostly_on": ["N205"]}], "bader_electrons_gained_by_the_electrode": -0.42, "bader_charges": {"N205": -1.73, "Hf138": 2.64, "Hf83": 2.65, "Hf164": 2.7}, "their_changes_from_the_clean_stack": {"Hf138": -0.13, "Hf83": -0.06, "Hf164": -0.02}, "spin_on_the_near_atoms_muB": 0.0, "shift_of_the_oxide's_bands_eV_by_distance_from_that_interface": {"4 Å": 0.09, "6 Å": 0.19, "10 Å": 0.23, "13 Å": 0.19, "15 Å": 0.08}}, "r²SCAN": {"oxide_edges_nearest_the_defect_in_the_clean_stack_eV": {"valence": -2.43, "conduction": 2.02}, "those_edges_as_the_layer_of_defects_shifts_them_eV": {"valence": -2.21, "conduction": 2.23}, "peaks_that_it_adds_in_that_gap": [{"eV": -1.99, "state": "filled", "states_on_the_near_atoms": 1.1, "mostly_on": ["N205"]}, {"eV": -1.48, "state": "filled", "states_on_the_near_atoms": 1.8, "mostly_on": ["N205"]}], "bader_electrons_gained_by_the_electrode": -0.4, "bader_charges": {"N205": -1.67, "Hf138": 2.58, "Hf83": 2.59, "Hf164": 2.65}, "their_changes_from_the_clean_stack": {"Hf138": -0.13, "Hf83": -0.06, "Hf164": -0.03}, "spin_on_the_near_atoms_muB": 0.0, "shift_of_the_oxide's_bands_eV_by_distance_from_that_interface": {"4 Å": 0.08, "6 Å": 0.18, "10 Å": 0.23, "13 Å": 0.19, "15 Å": 0.09}}}, "run_times": ["search of the defect's forms with the learned potential PET-MAD (204 atoms): 661 s on 16 vCPUs (AMD EPYC).", "relaxation with r²SCAN, 9 runs (204 atoms): 102 to 1,452 s each on 16 vCPUs (AMD EPYC, Intel Xeon).", "single point with r²SCAN, 4 runs (204 atoms): 483 to 1,188 s each on 16 vCPUs (AMD EPYC, Intel Xeon).", "relaxations with a learned potential, and not DFT (204 atoms): 14 s on one shared H100.", "single point with HSE06, 3 runs (204 atoms): 415 to 1,235 s each on one H200.", "relaxation with HSE06, 4 runs (204 atoms): 157 to 254 s each on one H200.", "single point with LAK (204 atoms): 6,884 s on 16 vCPUs (AMD EPYC).", "single point with LAK (204 atoms): 117 s on one H100."]}